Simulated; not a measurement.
{"formula": "SrO2", "space_group": "I4/mmm", "property": "a calculation that gave no result", "of": {"calculation": "quasi-harmonic phonons", "settings": {"functional": "r2SCAN", "axes": true}}, "method": {"name": "quasi-harmonic phonons, for the crystal as relaxed in r²SCAN", "program": "dft"}, "notes": ["The remaining notes are on the crystal's structure and ground state.", "A real form can lie above another if it is made at high pressure or temperature. DFT can also misrank two forms, as r²SCAN puts rutile above anatase, and hcp Co above bcc.", "The gap in r²SCAN is typically 20 to 30% too narrow, by our tests."], "structure": {"cell": {"a": 3.538, "c": 6.675}, "sites": [["Sr", "2a", 0, 0, 0], ["O", "4e", 0, 0, 0.3885]], "relaxed_in": "r²SCAN", "starting_structure": "a measured one from the Crystallography Open Database"}, "ground_state": {"method": "r²SCAN", "program": "dft", "energy_above_hull_meV_per_atom": 9, "magnetic_order": "none"}, "notes_on_the_results": {"notes": ["The expansion isn't settled, since near the volume that zero-point motion gives the crystal there is an imaginary mode of 30i cm⁻¹ at q = (1/2, 0, 0), which has 100% of its kinetic energy on O. The energy's lowest curvature along any of the modes is −0.052 eV/Å², which here the atoms' finite shifts or the k-points could feign, so whether the crystal is unstable isn't known. Wavevectors q are in the reciprocal axes of the conventional cell.", "The remaining notes are on the crystal's structure and ground state.", "The crystal lies 9 meV per atom above another structure of this formula, one from OQMD in space group C2/c."]}, "run_times": {"this_calculation": ["The learned potential PET-OMAD, relaxation, and quasi-harmonic phonons in supercells (3-atom unit cell): 61 s on 4 vCPUs (AMD EPYC).", "The learned potential PET-MAD, relaxation, and quasi-harmonic phonons in supercells (3-atom unit cell): 2.0 min on 4 vCPUs (AMD EPYC).", "The learned potential PET-OMat, relaxation, and quasi-harmonic phonons in supercells (3-atom unit cell): 78 s on 4 vCPUs (AMD EPYC).", "The learned potential PET-MAD, search for soft phonons and shears in small supercells, with nothing relaxed (3-atom unit cell, 18 irreducible q-points): 52 s on 4 vCPUs (AMD EPYC).", "The learned potential PET-OMat, search for soft phonons and shears in small supercells, with nothing relaxed (3-atom unit cell, 18 irreducible q-points): 45 s on 4 vCPUs (AMD EPYC).", "r²SCAN single point, 111 runs: from 4 s (3 atoms, 576 k-points) to 20 s (12 atoms, 120 k-points) on 4 vCPUs (AMD EPYC), summing to 26 min.", "r²SCAN single point (9 atoms, 288 k-points): 7 s on 16 vCPUs (AMD EPYC).", "Together these used 2.1 vCPU-hours."]}}